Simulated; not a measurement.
{"formula": "Fr5BrF4", "space_group": "C2/m", "property": "band gap", "method": {"name": "HSE06, without phonons or spin–orbit coupling, but for the values that name the coupling", "program": "dft"}, "notes": ["The change that spin–orbit coupling makes to the gap is from HSE06 made self-consistent with it.", "The remaining notes are on the crystal's structure and ground state.", "Nearly all the compounds of Fr from which the hull is built are copies of like elements' compounds, so a missing competing phase is likelier than usual."], "structure": {"cell": {"a": 14.487, "b": 4.409, "c": 11.524, "beta": 119.1}, "sites": [["Fr", "2a", 0, 0, 0], ["Fr", "4i", 0.2078, 0, 0.8291], ["Fr", "4i", 0.3835, 0, 0.6368], ["Br", "2c", 0, 0, 0.5], ["F", "4i", 0.1984, 0, 0.2675], ["F", "4i", 0.4108, 0, 0.1035]], "relaxed_in": "r²SCAN+rVV10", "starting_structure": "a guess, made by putting other elements into another crystal's structure, with its cell estimated from like compounds, by learned potentials and a fit to DFT's volumes"}, "values": {"band_gap_eV": 5.1, "gap_type": "direct", "valence_top_at": "Γ", "conduction_bottom_at": "Γ", "least_direct_gap_eV": 5.1, "band_gap_with_spin_orbit_eV": 4.97, "least_direct_gap_with_spin_orbit_eV": 4.97}, "ground_state": {"method": "r²SCAN+rVV10", "program": "dft", "energy_above_hull_meV_per_atom": 50, "band_gap_eV": 4.41, "band_gap_with_spin_orbit_eV": 4.32, "magnetic_order": "none"}, "notes_on_the_results": {"on_the_method": {"known_error": "In our tests on ten ionic halides to which it gave 4 to 6 eV, HSE06 was 1.1 to 2.6 eV narrower than the measured band gap."}}, "run_times": {"this_property": ["HSE06 single point with band energies (10 atoms, 24 k-points, bands at 4 k-points): 46 s on 16 vCPUs (Intel Xeon).", "HSE06 single point (10 atoms, 16 k-points): 19 s on 16 vCPUs (Intel Xeon).", "HSE06+SOC single point (10 atoms, 16 k-points): 4.9 min on 32 vCPUs (Intel Xeon).", "Together these used 2.9 vCPU-hours."]}}